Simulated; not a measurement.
{"formula": "Sc2NiPt3Ga2", "space_group": "P3m1", "property": "electric field gradients and quadrupole couplings", "method": {"name": "r²SCAN", "program": "our DFT code", "known_error": "These runs use's own PAW data, which differ from the ground state's."}, "notes": ["The gradients are for atoms at rest. Vzz is the tensor's principal value of largest size. A coupling is the size of eQVzz/h, for the isotope's tabulated quadrupole moment Q (Stone, IAEA, INDC(NDS)-0833, 2021). A site's number counts its element's sites in the structure's order.", "Spin–orbit coupling is left out, which can move the gradients at and beside Pt. In our tests it moved some heavy elements' by next to nothing, and Bi's in Bi₂Se₃ by over half."], "caution": "Some of these results are doubtful; see the notes after them.", "structure": {"cell": {"a": 4.219, "c": 8.519}, "sites": [["Sc", "1a", 0, 0, 0], ["Sc", "1b", "1/3", "2/3", 0.4906], ["Ni", "1a", 0, 0, 0.3268], ["Pt", "1a", 0, 0, 0.6417], ["Pt", "1b", "1/3", "2/3", 0.1668], ["Pt", "1b", "1/3", "2/3", 0.8352], ["Ga", "1c", "2/3", "1/3", 0.2536], ["Ga", "1c", "2/3", "1/3", 0.7427]], "relaxed_in": "r²SCAN", "starting_structure": "a calculated one from the Open Quantum Materials Database"}, "values": {"sites": {"Sc1": {"Vzz_1e21_V_per_m2": -1.23, "asymmetry": 0.0, "isotope": "45Sc", "quadrupole_coupling_size_MHz": 6.52, "highest_NQR_line_MHz": 1.4}, "Sc2": {"Vzz_1e21_V_per_m2": -2.51, "asymmetry": 0.0, "isotope": "45Sc", "quadrupole_coupling_size_MHz": 13.3, "highest_NQR_line_MHz": 2.86}, "Ni": {"Vzz_1e21_V_per_m2": -5.72, "asymmetry": 0.0, "isotope": "61Ni", "quadrupole_coupling_size_MHz": 22.4, "highest_NQR_line_MHz": 11.2}, "Pt1": {"Vzz_1e21_V_per_m2": -19.3, "asymmetry": 0.0, "Vzz_axis": "along c (towards a neighbouring Ni)"}, "Pt2": {"Vzz_1e21_V_per_m2": -10.8, "asymmetry": 0.0, "Vzz_axis": "along c (along its bonds to Pt and Sc)"}, "Pt3": {"Vzz_1e21_V_per_m2": -16.5, "asymmetry": 0.0, "Vzz_axis": "along c (towards a neighbouring Pt)"}, "Ga1": {"Vzz_1e21_V_per_m2": 10.9, "asymmetry": 0.0, "isotope": "69Ga", "quadrupole_coupling_size_MHz": 45.0, "highest_NQR_line_MHz": 22.5}, "Ga2": {"Vzz_1e21_V_per_m2": 7.99, "asymmetry": 0.0, "isotope": "69Ga", "quadrupole_coupling_size_MHz": 33.0, "highest_NQR_line_MHz": 16.5}}}, "ground_state": {"method": "r²SCAN", "program": "our DFT code", "energy_above_hull_meV_per_atom": 28, "magnetic_order": "none"}, "notes_on_the_results": {"notes": ["By Löwdin's projections in our DFT code, Pt1's d orbitals hold 9.03 electrons, and dxy + dx²−y² − (dxz + dyz)/2 − dz² is −0.07, with z along the axis of Vzz; Pt2's d orbitals hold 9.02 electrons, and dxy + dx²−y² − (dxz + dyz)/2 − dz² is −0.06, with z along the axis of Vzz; Pt3's d orbitals hold 9.04 electrons, and dxy + dx²−y² − (dxz + dyz)/2 − dz² is −0.07, with z along the axis of Vzz. These counts move charge from anions to cations, so they compare only between sites with like neighbours, and to about 0.03 electron. A positive imbalance makes Vzz more positive, but uneven p orbitals, which aren't counted, often outweigh it.", "The gradient at Pt1, Pt2 and Pt3 is what is left of large parts that cancel.", "The gradient at Ni is less sure than the known error says. In our repeats of gradients over 0.3 × 10²¹ V/m² that passed our other checks, our DFT code's and VASP's sizes differed by over a quarter at 17 of 48 sites of Ni, against 4% of the sites of most other elements.", "At Sc1, Sc2, Ni, Ga1 and Ga2, a coarser mesh of k-points may change the gradient by up to a quarter, or by 0.04 × 10²¹ V/m² where it is small.", "We haven't compared a gradient at Pt1, Pt2 and Pt3 with measurement, so the known error doesn't cover it."]}, "run_times": {"this_property": ["Our DFT code, r²SCAN single point with electric field gradients (8 atoms, 3,630 k-points): 4.0 min on 4 vCPUs (Intel Xeon).", "Our DFT code, r²SCAN single point with electric field gradients on a coarser k-mesh as a check (8 atoms, 1,800 k-points): 93 s on 4 vCPUs (Intel Xeon).", "Our DFT code, r²SCAN single point (8 atoms, 882 k-points): 46 s on 4 vCPUs (AMD EPYC).", "Together these used 25 vCPU-minutes."]}}